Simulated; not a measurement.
{"formula": "La2NiSnN", "space_group": "P2_1/m", "property": "electric field gradients and quadrupole couplings", "method": {"name": "r²SCAN", "program": "our DFT code", "known_error": "In our tests on 74 crystals, 83 quadrupole couplings of various elements lay typically 10% from the measured ones, and within 25% four times in five, though small ones can be far off."}, "notes": ["The gradients are for atoms at rest. Vzz is the tensor's principal value of largest size. A coupling is the size of eQVzz/h, for the isotope's tabulated quadrupole moment Q (Stone, IAEA, INDC(NDS)-0833, 2021). A site's number counts its element's sites in the structure's order.", "Spin–orbit coupling is left out, which can move the gradients at and beside Sn. In our tests it moved some heavy elements' by next to nothing, and Bi's in Bi₂Se₃ by over half.", "The gradient at Ni is less sure than the known error says. In our repeats of gradients over 0.3 × 10²¹ V/m² that passed our other checks, our DFT code's and VASP's sizes differed by over a quarter at 17 of 48 sites of Ni and 12 of 44 of Ir, against 4% of all others."], "caution": "Some of these results are doubtful; see the notes after them.", "structure": {"cell": {"a": 6.917, "b": 3.899, "c": 8.976, "beta": 108.83}, "sites": [["La", "2e", 0.2095, 0.25, 0.368], ["La", "2e", 0.2139, 0.25, 0.9727], ["Ni", "2e", 0.5631, 0.25, 0.7662], ["Sn", "2e", 0.6913, 0.25, 0.3072], ["N", "2e", 0.8507, 0.25, 0.8419]], "relaxed_in": "r²SCAN", "starting_structure": "a calculated one from the Alexandria database"}, "values": {"sites": {"La1": {"Vzz_1e21_V_per_m2": 6.42, "asymmetry": 0.12, "isotope": "139La", "quadrupole_coupling_size_MHz": 32.0, "highest_NQR_line_MHz": 6.84}, "La2": {"Vzz_1e21_V_per_m2": -5.36, "asymmetry": 0.48, "isotope": "139La", "quadrupole_coupling_size_MHz": 26.7, "highest_NQR_line_MHz": 5.59}, "Ni": {"Vzz_1e21_V_per_m2": -6.94, "asymmetry": 0.25, "isotope": "61Ni", "quadrupole_coupling_size_MHz": 27.2, "highest_NQR_line_MHz": 13.7}, "Sn": {"Vzz_1e21_V_per_m2": 14.3, "asymmetry": 0.56}, "N": {"Vzz_1e21_V_per_m2": -0.52, "asymmetry": 0.32, "Vzz_axis": "at 61° to its shortest bond (to Ni)", "isotope": "14N", "quadrupole_coupling_size_MHz": 0.257, "highest_NQR_line_MHz": 0.213}}}, "ground_state": {"method": "r²SCAN", "program": "our DFT code", "energy_above_hull_meV_per_atom": 32, "magnetic_order": "none"}, "notes_on_the_results": {"notes": ["By Löwdin's projections, N's p orbital along the axis of Vzz holds 1.40 electrons, and the two across it 1.38 each on average. These counts move charge from anions to cations, so they compare only between sites with like neighbours, and to about 0.03 electron. In our tests an imbalance of under 0.2 electron followed the gradient poorly.", "At La1, La2, Ni and Sn, a coarser mesh of k-points may change the gradient by up to a quarter, or by 0.04 × 10²¹ V/m² where it is small."]}, "run_times": {"this_property": ["Our DFT code, r²SCAN single point with electric field gradients, 2 runs (10 atoms): 24 s (770 k-points) and 54 s (1,764 k-points) on 16 vCPUs (AMD EPYC).", "Our DFT code, r²SCAN single point (10 atoms, 384 k-points): 18 s on 16 vCPUs (AMD EPYC).", "Together these used 26 vCPU-minutes."]}}